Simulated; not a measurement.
{"formula": "Pt3Ag2", "space_group": "I4/mmm", "property": "orbital make-up of the electronic states", "method": {"name": "r²SCAN, with Löwdin's projections of the states", "program": "our DFT code", "known_error": "In our tests on 61 crystals, our DFT code and VASP agreed within 0.05 eV on a centre and 1 point on a share nine times in ten, but another choice of orbitals often changes a share by 10 to 60% of itself, and typically moves a centre by 0.1 eV, or by 0.3 for an early metal's d and 0.7 for a metal's p."}, "notes": ["Our DFT code projects the states on free atoms' orbitals, made orthogonal by Löwdin's method, and our own script averages over energy, so counts and shares are approximate.", "A shell's centre is the mean energy of the middle 80% of its filled states, over all its element's atoms, and its marks are the means around their 10% and 90% points. Its count includes its share of the bonds, so a formally empty shell has one too.", "Energies are from the Fermi level, and states are counted down to −12 eV. A shell may have gaps between its marks, so its centre is a mean and needn't be a level. Weight in a distant band can pull a mark far out, and the centre too.", "Densities of states are of both spins, and are converged to about 5%, except beside narrow peaks and in dips. Those at the Fermi level are averaged over about 0.1 eV, so beside a steep edge they take in its tail.", "The rest of the states lies in shells that aren't named, such as most elements' outer s, or in no orbital, as between the atoms. Most metals' empty p shells aren't projected on, so their neighbours' counts and shares take in part of that weight.", "These states are calculated without spin–orbit coupling, which would split Pt 5d."], "caution": "The crystal's structure or ground state is in some doubt; see the notes after the results.", "values": {"filled_shells": {"Pt 5d": {"electrons_per_atom": 9.0, "centre_eV": -3.11, "lower_mark_eV": -5.9, "upper_mark_eV": -0.7}, "Ag 4d": {"electrons_per_atom": 9.8, "centre_eV": -4.56, "lower_mark_eV": -6.1, "upper_mark_eV": -2.8}}, "states_at_the_fermi_level_per_eV_per_atom": 0.97, "mean_states_per_eV_per_atom_in_ranges_from_the_fermi_level": {"−1.5 to 0 eV": 1.05, "−0.3 to 0 eV": 0.94, "0 to 0.3 eV": 0.74, "0 to 1.5 eV": 0.4}, "shares_at_the_fermi_level_percent": {"Pt 5d": 85, "Ag 4d": 3, "the rest": 12}, "states_at_the_fermi_level_per_eV_per_atom_of_its_element": {"Pt 5d": 1.37, "Ag 4d": 0.07}}, "structure": {"cell": {"a": 2.783, "c": 20.616}, "sites": [["Pt", "2a", 0, 0, 0], ["Pt", "4e", 0, 0, 0.404], ["Ag", "4e", 0, 0, 0.1975]], "relaxed_in": "r²SCAN", "starting_structure": "a calculated one from the Alexandria database"}, "ground_state": {"method": "r²SCAN", "program": "our DFT code", "energy_above_hull_meV_per_atom": 56, "magnetic_order": "antiferromagnetic", "kind_of_order_is_decided_in_this_method": false}, "notes_on_the_results": {"notes": ["Within 1.5 eV of the Fermi level the density of states, per eV and atom and averaged over about 0.1 eV, is highest (1.41) at −1.25 eV. Within 1.5 eV of the Fermi level it is lowest (0.26) at +1.10 eV.", "The remaining notes are on the crystal's structure and ground state.", "Another structure of this formula, one from Alexandria in space group R-3m, lies 34 meV per atom below the crystal.", "The magnetic order is undecided, since the lowest states are too close to rank with confidence. DFT often gives a metal weak moments that the real one lacks, so this one's may not be real.", "The moments vanish in a run with spin–orbit coupling, so the magnetic order that is given may exist only without it."]}, "run_times": {"this_property": ["Our DFT code, r²SCAN single point with density of states, 2 runs (10 atoms, 2,116-point k-mesh for the density of states, spin-polarised): 44 s (507 k-points) and 68 s (1,083 k-points) on 16 vCPUs (Intel Xeon)."]}}